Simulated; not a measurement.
{"formula": "TaSbO5", "space_group": "C2/c", "property": "spin–orbit splittings at the band edges", "method": {"name": "r²SCAN with spin–orbit coupling", "program": "dft", "known_error": "In our tests on 11 semiconductors with no atom heavier than tellurium, r²SCAN's split-off energies were typically 5% under the measured ones (in Carrier and Wei, arXiv:cond-mat/0403409), while its gaps are usually too narrow, and its spin splittings have had only one test against measurement (Sakano et al., arXiv:1205.3005)."}, "notes": ["The bands, and so the gap, were made self-consistent with spin–orbit coupling, with no atom moved.", "The crystal has an inversion, which with time reversal keeps every level twofold, so no band's spins are split.", "Coordinates of k are in the reciprocal axes of the conventional cell.", "The remaining notes are on the crystal's structure and ground state.", "In a wide-gap oxide of Ti, V, Nb, Ta, Mo or W, the gap in r²SCAN is typically 0 to 15% below the measured edge of absorption, by our tests."], "caution": "The crystal's structure or ground state is in some doubt; see the notes after the results.", "structure": {"cell": {"a": 8.423, "b": 6.19, "c": 7.207, "beta": 115}, "sites": [["Ta", "4e", 0, 0.4673, 0.25], ["Sb", "4a", 0, 0, 0], ["O", "4e", 0, 0.1252, 0.25], ["O", "8f", 0.0129, 0.313, 0.9568], ["O", "8f", 0.2483, 0.4683, 0.3666]], "relaxed_in": "r²SCAN", "starting_structure": "a calculated one from the Alexandria database"}, "values": {"r²SCAN_gap_without_the_coupling_eV": 3.27, "r²SCAN_gap_with_the_coupling_eV": 3.25, "valence_top_at": "Γ", "conduction_bottom_at": "near k = (0, 0.78, 0)", "valence_spin_splitting_meV": 0, "valence_spin_splitting_coefficient_α_eV_Å": 0, "conduction_spin_splitting_meV": 0, "conduction_spin_splitting_coefficient_α_eV_Å": 0}, "ground_state": {"method": "r²SCAN", "program": "dft", "energy_above_hull_meV_per_atom": 13, "magnetic_order": "none"}, "notes_on_the_results": {"notes": ["Without the coupling, neither edge is a threefold level that lies clear of the other bands, so no split-off energy is given.", "The remaining notes are on the crystal's structure and ground state.", "The crystal lies 13 meV per atom above another structure of this formula, one from our own calculations in space group Cc."]}, "run_times": {"this_property": ["r²SCAN+SOC single point with band energies (14 atoms, 60 k-points, with a search for the band edges over many further k-points): 13 s on 16 vCPUs (AMD EPYC)."]}}